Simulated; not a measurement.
{"formula": "BaSrMn2O6", "space_group": "P6_3/mmc", "property": "band gap and magnetic moments under pressure", "method": {"name": "r²SCAN+U (U = 1.7 eV on Mn), from cells of slightly less and more volume with the shape and atoms relaxed, at 0 K", "program": "dft", "known_error": "In our tests of r²SCAN on nine mostly stiff crystals without moments, the gap's dE/d ln V was on average 1.0 eV from the measured one and its dE/dP 7 meV per GPa, though a soft crystal's error per GPa can be many times that, and those tests say nothing of a magnet's slopes."}, "notes": ["The remaining notes are on the crystal's structure and ground state.", "In our tests on oxides, the gap in r²SCAN with a U missed measured ones by 0.5 eV on average, and was about as often too wide as too narrow.", "r²SCAN+U can choose the wrong magnetic order, or give one to a crystal that really has none."], "values": {"gap_slope_with_pressure_meV_per_GPa": 21.5, "gap_slope_with_log_volume_eV": -2.95, "least_direct_gap_slope_with_log_volume_eV": -2.95, "log_moment_slope_with_log_volume": 0.42, "hydrostatic_bulk_modulus_GPa": 137}, "structure": {"cell": {"a": 5.566, "c": 9.108}, "sites": [["Ba", "2a", 0, 0, 0], ["Sr", "2c", "1/3", "2/3", 0.25], ["Mn", "4f", "1/3", "2/3", 0.6122], ["O", "6g", 0.5, 0, 0], ["O", "6h", 0.8146, 0.6292, 0.25]], "relaxed_in": "r²SCAN+U (U = 1.7 eV on Mn)", "starting_structure": "a calculated one from the Materials Project"}, "ground_state": {"method": "r²SCAN+U", "program": "dft", "energy_above_hull_meV_per_atom": 2, "band_gap_eV": 2.27, "magnetic_order": "antiferromagnetic"}, "notes_on_the_results": {"notes": ["With 2% less and more volume (steps of 0.02 in ln V), and the shape and atoms relaxed, in the same magnetic order, the pressure changes by +2.87 and −2.61 GPa, which is a bulk modulus of 137 GPa. Each 1% of volume changes a by 0.36% and c by 0.29%.", "The r²SCAN+U gap changes by +59 meV when squeezed and by −59 meV when stretched, so dE/d ln V is −2.95 eV and dE/dP is 21.5 meV per GPa.", "The gap stays direct, so the least direct gap has nearly the same slope.", "The integral of the spin density's size, which is 0.64 μB per atom, changes by −0.82% when squeezed and by +0.84% when stretched, so d ln m/d ln V is 0.42."]}, "run_times": {"this_property": ["r²SCAN+U relaxation in a fixed cell, 5 runs (20 atoms, 196 k-points, spin-polarised): from 24 s (1 step) to 45 s (4 steps) on 16 vCPUs (AMD EPYC), summing to 2.8 min.", "r²SCAN+U single point with band energies, 3 runs (20 atoms, 196 k-points, spin-polarised): from 22 s (bands at 30 k-points) to 34 s (bands at 27 k-points) on 16 vCPUs (AMD EPYC), summing to 83 s.", "Together these used 67 vCPU-minutes."]}}